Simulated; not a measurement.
{"formula": "Ce3ThPu2P6", "space_group": "C2/m", "property": "magnetic ground state among collinear orders", "method": {"name": "r²SCAN", "program": "dft", "known_error": "On compounds of Ce, Yb and the actinides in our tests, it told rightly whether a magnet has a net moment or is an antiferromagnet in 29 of 41, and gave moments to 30 of 43 that have no magnetic order."}, "notes": ["The moments are spins alone, and a site's is that within a sphere whose radius is about 0.4 of its atom's shortest bond.", "A label such as Ce1 counts that element's sites, in the structure's order.", "The values with spin–orbit coupling rest on a further run, with no atom moved and the spins started along c. All the others leave it out. A small change in Ce's spin doesn't show that the coupling matters little.", "r²SCAN leaves the 4f electron of trivalent Ce at the Fermi level, which can make an insulator a metal. A partly filled 4f shell has several states in r²SCAN, and a calculation can end in one that is up to 0.1 eV per atom above the lowest.", "A partly filled 5f shell has several states in r²SCAN, and a calculation can end in one that is up to 0.1 eV per atom above the lowest, with another gap and another ranking of the magnetic orders. In our tests, r²SCAN's volumes for metals with moments on plutonium ran from 6% too small to 10% too large.", "The moments on plutonium are the spins alone, without the orbital moment, which opposes the spin and is usually as large or larger. The real moments on plutonium, and their order, may be quite different, and in many such metals they vanish. With five 5f electrons plutonium's real moment is about 1 μB at most, and with six it is zero, so a larger spin here doesn't mean a larger real moment.", "DFT can miss strong correlation in the 5f bands of plutonium, so the real states at the Fermi level may be quite different.", "r²SCAN can give a metal moments that are too large, or that the real one lacks, and can choose the wrong order.", "The moment on Ce is the spin alone, without the orbital moment, which opposes the spin and is usually larger."], "caution": "Some of these results are doubtful; see the notes after them.", "values": {"magnetic_order": "antiferromagnetic", "kind_of_order_is_decided_in_this_method": true, "net_moment_μB_per_formula_unit": 0.0, "site_moments_μB": {"Ce1": [0.9, -0.9], "Ce2": [0.89, -0.89], "Pu": [4.79, -4.79], "P1": [0.05, -0.05], "P2": [0.06, -0.06, 0.03, -0.03]}, "with_spin_orbit": {"sizes_of_spin_moments_μB": {"Ce": 0.83, "Pu": 4.54}}, "without_it_on_the_same_k_points": {"sizes_of_spin_moments_μB": {"Ce": 0.87, "Pu": 4.77}}, "list_of_orders": [{"order": "the ground state's order (spins opposed in none of the Pu–Pu pairs at 4.15 Å, 2/5 at 7.20 Å, 1/4 of the Ce1–Ce1 pairs at 7.19 Å and half of the Ce1–Pu pairs at 4.16 Å)", "energy_meV_per_magnetic_atom": -83}, {"order": "spins opposed in 2/3 of the Pu–Pu pairs at 4.15 Å, 3/5 at 7.20 Å, half of the Ce1–Ce1 pairs at 7.19 Å and none of the Ce1–Pu pairs at 4.16 Å", "energy_meV_per_magnetic_atom": -79}, {"order": "spins opposed in all of the Pu–Pu pairs at 4.15 Å, 1/5 at 7.20 Å, 1/4 of the Ce1–Ce1 pairs at 7.19 Å and half of the Ce1–Pu pairs at 4.16 Å", "energy_meV_per_magnetic_atom": -75}, {"order": "Ce opposed to Pu (spins opposed in none of the Pu–Pu pairs at 4.15 Å, none at 7.20 Å, none of the Ce1–Ce1 pairs at 7.19 Å and all of the Ce1–Pu pairs at 4.16 Å) with another filling of the orbitals", "energy_meV_per_magnetic_atom": -66}, {"order": "Ce opposed to Pu (spins opposed in none of the Pu–Pu pairs at 4.15 Å, none at 7.20 Å, none of the Ce1–Ce1 pairs at 7.19 Å and all of the Ce1–Pu pairs at 4.16 Å)", "energy_meV_per_magnetic_atom": 0}]}, "structure": {"cell": {"a": 7.189, "b": 12.459, "c": 7.204, "beta": 109.41}, "sites": [["Ce", "2a", 0, 0, 0], ["Ce", "4g", 0, 0.3328, 0], ["Th", "2d", 0, 0.5, 0.5], ["Pu", "4h", 0, 0.1666, 0.5], ["P", "4i", 0.2475, 0, 0.7443], ["P", "8j", 0.2518, 0.1669, 0.2554]], "relaxed_in": "r²SCAN", "starting_structure": "a calculated one from the Alexandria database"}, "ground_state": {"method": "r²SCAN", "program": "dft", "energy_above_hull_meV_per_atom": 9}, "notes_on_the_results": {"notes": ["By their coarse meshes of k-points, the list's energies can be several meV off.", "Pu spins are parallel out to 4.15 Å, and opposed in 2/5 of the Pu–Pu pairs at 7.20 Å and in 4/7 at 8.31 Å. Ce spins are parallel out to 4.17 Å, and opposed in 1/4 of the Ce1–Ce1 pairs at 7.19 Å and in 2/5 of the Ce2–Ce2 pairs at 7.20 Å. The spins form (001) layers 3.4 Å apart, two up and two down.", "This is the lowest state found from 30 collinear starts. The list's distances and energies, per Ce or Pu atom, are from rougher runs with fewer k-points, on the structure relaxed from parallel spins. With the two compared states relaxed and with the full k-points, this state lies 68 meV per Ce or Pu atom below the state that parallel spins led to. Some spins of a parallel start turned over by themselves, so there is no relaxed parallel state to compare with. The list leaves out further states, from −75 up.", "In its magnetic order, a distortion shifts atoms by up to 0.01 Å, which is averaged out in the structure that is given.", "Spin–orbit coupling takes the ground state's density of states at the Fermi level from 0.65 to 1.00 per eV per atom. So large a change may come from a sharp peak, and is then unreliable."]}}